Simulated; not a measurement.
{"material": "NaTaO₃/BaTiO₃ on NaTaO₃(001)", "family": "junctions of perovskite oxides", "design": {"substrate": "NaTaO3", "face": "001", "first": "NaTaO3", "second": "BaTiO3"}, "junction": "NaTaO₃/BaTiO₃ on NaTaO₃(001)", "structure": "perovskite", "substrate": "NaTaO₃", "face": "(001)", "method": {"program": "dft", "version": "0.2.0 for most permittivities and relaxations of superlattices", "settings": "PAW at 520 eV. Each layer is relaxed in r²SCAN as a strained bulk crystal. Its band edges are those of a dielectric-dependent hybrid, which is PBE0 with its share of exact exchange set once to the inverse of the layer's electronic permittivity in r²SCAN. r²SCAN adds the shifts from a finer k-mesh and from spin–orbit coupling. The potentials at the atoms of an r²SCAN superlattice line up the two layers, whose middles are held while the interfaces relax, and the barriers are the mean of its two interfaces'."}, "check_against_measurements": {"summary": "The barrier for holes was compared with five measured junctions (Schafranek et al., 2011; Treske et al., 2015; Baniecki et al., 2017; Kim et al., 2019; Hoffmann et al., 2026), which are too few for a verdict. Two of the five are photoemission values that their authors think 0.3 and 0.4 eV too small, and two more junctions were left out since laboratories disagree. Its mean error was 0.58 eV in a value, more than the measured values' mean size of 0.34 eV, and 0.43 eV in a change between two junctions, which beats predicting no change (0.73 eV) only through one of the five. Two barriers calculated as 1.1 eV were measured as 0.16 and 0.30 eV, and one calculated as −0.54 eV as 0.15 eV. HSE06, which hadn't been chosen beforehand, did better on the same five, with 0.37 eV in a value and 0.16 eV in a change. The barrier for electrons did worse than predicting no change, with a mean error of 1.2 eV on six junctions, whose values were derived from valence offsets and gaps, or from tunnelling fits that their authors call underestimates (Kim et al., 2017 and 2019; Cho et al., 2021). Alloys and the gaps are unchecked.", "properties": {"barrier for holes": {"bar": "missed, with too few cases, an error in a change of 0.43 eV, against a bar of 0.35 and 0.73 for predicting no change, and an error in a value of 0.58 eV, against a bar of 0.17", "least_change_taken_as_resolved": "0.75 eV"}}, "failed": {"barrier for electrons": "an error in a change of 0.83 eV, against a bar of 0.13 and 0.27 for predicting no change"}}, "warnings": "An alloy is one small ordered cell, the interfaces are undoped, and the atoms don't vibrate. Whether a layer could be grown, or would relax its strain, separate or take another structure, is untested. Each bulk layer keeps a centre of inversion, so a ferroelectric is calculated unpolarised. The superlattice's free planes can polarise. In five junctions with a titanate, barring their moves in the plane changed the r²SCAN line-up by up to 0.05 eV. Relaxed in the DFT code's r²SCAN, eleven alloys' lattice constants lay from 0.1% below to 0.8% above the interpolated ones, so an alloy's strains can be out by that much. Two B cations in equal amounts are in rock-salt order, whose gap may be far from a random alloy's. The layers share an AO plane at one interface and a BO₂ plane at the other, and the barriers are the mean of the two. Those planes leave no charge even where the cations' valences differ, so any electron gas is left out.", "definitions": "The barrier for electrons is the second layer's conduction edge less the first's, and that for holes is the first's valence edge less the second's. Of the four methods, the last is the result, and the only one that the check against measurements speaks of. The substrate only sets the lattice in the plane. Strain is positive under tension, against a lattice that in an alloy is interpolated linearly between calculated ones.", "barriers_from_the_first_layer_into_the_second_eV": {"r²SCAN": {"electrons": -0.55, "holes": -0.5}, "HSE06": {"electrons": -0.493, "holes": -0.467}, "dielectric-dependent hybrid": {"electrons": -0.653, "holes": -0.723}, "that hybrid with spin–orbit coupling": {"electrons": -0.552, "holes": -0.729}}, "calculated_alignment": "straddling (type I)", "layers": [{"material": "NaTaO₃", "is_an_ordered_model_of_an_alloy": false, "strains_along_the_cell_vectors_in_the_plane_percent": [0.0, 0.0], "principal_strains_in_the_plane_percent": [0.0, 0.0], "strain_along_the_growth_percent": 0.16, "mean_bonds_A": {"Ta–O": 1.981}, "mean_B_O_B_angles_degrees": {"in the plane": 156.8, "across the plane": 158.1}, "electronic_permittivity_r2scan": 4.75, "share_of_exact_exchange": 0.211, "orbitals_of_the_edges_r2scan": {"valence": {"O 2p": 0.992, "Ta 5d": 0.005}, "conduction": {"O 2p": 0.016, "Ta 5d": 0.984}}, "gap_eV": {"r²SCAN": 3.199, "HSE06": 4.18, "dielectric-dependent hybrid": 4.585, "that hybrid with spin–orbit coupling": 4.481}, "structure_before_relaxing_A": {"symbols": ["O", "O", "O", "O", "O", "O", "O", "O", "O", "O", "O", "O", "Ta", "Ta", "Ta", "Ta", "Na", "Na", "Na", "Na"], "cell": [[5.49, 0.0, 0.0], [0.0, 5.49, 0.0], [0.0, 0.0, 7.765]], "positions": [[1.23525, 1.50975, -0.194101], [3.98025, 1.23525, 0.194101], [1.50975, 4.25475, -0.194101], [4.25475, 3.98025, 0.194101], [0.274534, 0.0, 1.94125], [2.470466, 2.745, 1.94125], [1.23525, 1.50975, 4.076601], [3.98025, 1.23525, 3.688399], [1.50975, 4.25475, 4.076601], [4.25475, 3.98025, 3.688399], [-0.274534, 0.0, 5.82375], [3.019534, 2.745, 5.82375], [0.0, 0.0, 0.0], [2.745, 2.745, 0.0], [0.0, 0.0, 3.8825], [2.745, 2.745, 3.8825], [2.745, 0.0, 1.94125], [0.0, 2.745, 1.94125], [2.745, 0.0, 5.82375], [0.0, 2.745, 5.82375]]}, "structure_after_relaxing_A": {"symbols": ["O", "O", "O", "O", "O", "O", "O", "O", "O", "O", "O", "O", "Ta", "Ta", "Ta", "Ta", "Na", "Na", "Na", "Na"], "cell": [[5.49, 0.0, 0.0], [0.0, 5.49, 0.0], [0.0, 0.0, 7.777062]], "positions": [[1.161782, 1.581372, 7.510823], [3.906782, 1.163628, 0.266239], [1.583218, 4.326372, 7.510823], [4.328218, 3.908628, 0.266239], [0.368506, 0.07381, 1.944266], [2.376494, 2.81881, 1.944266], [1.161782, 1.581372, 4.15477], [3.906782, 1.163628, 3.622292], [1.583218, 4.326372, 4.15477], [4.328218, 3.908628, 3.622292], [5.121494, -0.07381, 5.832797], [3.113506, 2.67119, 5.832797], [0.0, 0.0, 0.0], [2.745, 2.745, 0.0], [0.0, 0.0, 3.888531], [2.745, 2.745, 3.888531], [2.760424, -0.127919, 1.944266], [-0.015424, 2.617081, 1.944266], [2.729576, 0.127919, 5.832797], [0.015424, 2.872919, 5.832797]]}}, {"material": "BaTiO₃", "is_an_ordered_model_of_an_alloy": false, "strains_along_the_cell_vectors_in_the_plane_percent": [-2.81, -2.81], "principal_strains_in_the_plane_percent": [-2.81, -2.81], "strain_along_the_growth_percent": 2.2, "mean_bonds_A": {"Ti–O": 1.974}, "mean_B_O_B_angles_degrees": {"in the plane": 180.0, "across the plane": 180.0}, "electronic_permittivity_r2scan": 5.99, "share_of_exact_exchange": 0.167, "orbitals_of_the_edges_r2scan": {"valence": {"O 2p": 1.0}, "conduction": {"Ti 3d": 1.0}}, "gap_eV": {"r²SCAN": 2.149, "HSE06": 3.221, "dielectric-dependent hybrid": 3.21, "that hybrid with spin–orbit coupling": 3.199}, "structure_before_relaxing_A": {"symbols": ["O", "O", "O", "O", "O", "O", "O", "O", "O", "O", "O", "O", "Ti", "Ti", "Ti", "Ti", "Ba", "Ba", "Ba", "Ba"], "cell": [[5.49, 0.0, 0.0], [0.0, 5.49, 0.0], [0.0, 0.0, 8.126015]], "positions": [[1.23525, 1.50975, -0.203173], [3.98025, 1.23525, 0.203173], [1.50975, 4.25475, -0.203173], [4.25475, 3.98025, 0.203173], [0.274469, 0.0, 2.031504], [2.470531, 2.745, 2.031504], [1.23525, 1.50975, 4.26618], [3.98025, 1.23525, 3.859834], [1.50975, 4.25475, 4.26618], [4.25475, 3.98025, 3.859834], [-0.274469, 0.0, 6.094511], [3.019469, 2.745, 6.094511], [0.0, 0.0, 0.0], [2.745, 2.745, 0.0], [0.0, 0.0, 4.063007], [2.745, 2.745, 4.063007], [2.745, 0.0, 2.031504], [0.0, 2.745, 2.031504], [2.745, 0.0, 6.094511], [0.0, 2.745, 6.094511]]}, "structure_after_relaxing_A": {"symbols": ["O", "O", "O", "O", "O", "O", "O", "O", "O", "O", "O", "O", "Ti", "Ti", "Ti", "Ti", "Ba", "Ba", "Ba", "Ba"], "cell": [[5.49, 0.0, 0.0], [0.0, 5.49, 0.0], [0.0, 0.0, 8.163903]], "positions": [[1.372457, 1.372545, 8.163905], [4.117457, 1.372455, -2e-06], [1.372543, 4.117545, 8.163905], [4.117543, 4.117455, -2e-06], [-3.3e-05, 1e-06, 2.040976], [2.745033, 2.745001, 2.040976], [1.372457, 1.372545, 4.08195], [4.117457, 1.372455, 4.081953], [1.372543, 4.117545, 4.08195], [4.117543, 4.117455, 4.081953], [5.490033, -1e-06, 6.122927], [2.744967, 2.744999, 6.122927], [0.0, 0.0, 0.0], [2.745, 2.745, 0.0], [0.0, 0.0, 4.081951], [2.745, 2.745, 4.081951], [2.744985, 6e-06, 2.040976], [1.5e-05, 2.745006, 2.040976], [2.745015, -6e-06, 6.122927], [-1.5e-05, 2.744994, 6.122927]]}}], "superlattice": {"thicknesses_A": {"BaTiO₃": 22.5, "NaTaO₃": 25.3}, "atoms_held": [1, 3, 6, 8, 11, 14, 17, 20, 23, 26, 29, 31, 34, 36, 39, 42, 45, 48, 51, 53, 56, 59, 63, 66, 70, 73, 76, 79, 82, 85, 89, 92, 95, 98, 102, 105, 108, 111, 115, 118], "structure_before_relaxing_A": {"symbols": ["O", "O", "O", "O", "O", "O", "O", "O", "O", "O", "O", "O", "O", "O", "O", "O", "O", "O", "O", "O", "O", "O", "O", "O", "O", "O", "O", "O", "O", "O", "O", "O", "O", "Ti", "Ti", "Ti", "Ti", "Ti", "Ti", "Ti", "Ti", "Ti", "Ti", "Ti", "Ba", "Ba", "Ba", "Ba", "Ba", "Ba", "Ba", "Ba", "Ba", "Ba", "Ba", "O", "O", "O", "O", "O", "O", "O", "O", "O", "O", "O", "O", "O", "O", "O", "O", "O", "O", "O", "O", "O", "O", "O", "O", "O", "O", "O", "O", "O", "O", "O", "O", "O", "O", "O", "O", "O", "O", "O", "Ta", "Ta", "Ta", "Ta", "Ta", "Ta", "Ta", "Ta", "Ta", "Ta", "Ta", "Ta", "Ta", "Na", "Na", "Na", "Na", "Na", "Na", "Na", "Na", "Na", "Na", "Na", "Na", "Na"], "cell": [[5.49, 0.0, 0.0], [0.0, 5.49, 0.0], [0.0, 0.0, 47.726185]], "positions": [[1.372457, 1.372545, 2e-06], [1.372457, 1.372545, 8.163905], [1.372457, 1.372545, 16.327808], [4.117457, 1.372455, 8.163901], [4.117457, 1.372455, 16.327804], [1.372543, 4.117545, 2e-06], [1.372543, 4.117545, 8.163905], [1.372543, 4.117545, 16.327808], [4.117543, 4.117455, 8.163901], [4.117543, 4.117455, 16.327804], [5.489967, 1e-06, 2.040976], [5.489967, 1e-06, 10.204879], [5.489967, 1e-06, 18.368782], [2.745033, 2.745001, 2.040976], [2.745033, 2.745001, 10.204879], [2.745033, 2.745001, 18.368782], [1.372457, 1.372545, 4.08195], [1.372457, 1.372545, 12.245853], [1.372457, 1.372545, 20.409756], [4.117457, 1.372455, 4.081953], [4.117457, 1.372455, 12.245856], [4.117457, 1.372455, 20.409759], [1.372543, 4.117545, 4.08195], [1.372543, 4.117545, 12.245853], [1.372543, 4.117545, 20.409756], [4.117543, 4.117455, 4.081953], [4.117543, 4.117455, 12.245856], [4.117543, 4.117455, 20.409759], [3.3e-05, 5.489999, 6.122927], [3.3e-05, 5.489999, 14.28683], [2.744967, 2.744999, 6.122927], [2.744967, 2.744999, 14.28683], [2.744967, 2.744999, 22.450733], [0.0, 0.0, 0.0], [0.0, 0.0, 8.163903], [0.0, 0.0, 16.327806], [2.745, 2.745, 8.163903], [2.745, 2.745, 16.327806], [0.0, 0.0, 4.081951], [0.0, 0.0, 12.245854], [0.0, 0.0, 20.409757], [2.745, 2.745, 4.081951], [2.745, 2.745, 12.245854], [2.745, 2.745, 20.409757], [2.744985, 6e-06, 2.040976], [2.744985, 6e-06, 10.204879], [2.744985, 6e-06, 18.368782], [1.5e-05, 2.745006, 2.040976], [1.5e-05, 2.745006, 10.204879], [1.5e-05, 2.745006, 18.368782], [2.745015, 5.489994, 6.122927], [2.745015, 5.489994, 14.28683], [5.489985, 2.744994, 6.122927], [5.489985, 2.744994, 14.28683], [5.489985, 2.744994, 22.450733], [1.161782, 1.581372, 24.12876], [1.161782, 1.581372, 31.905822], [1.161782, 1.581372, 39.682884], [3.906782, 1.163628, 24.661238], [3.906782, 1.163628, 32.4383], [3.906782, 1.163628, 40.215362], [3.906782, 1.163628, 0.266239], [1.583218, 4.326372, 24.12876], [1.583218, 4.326372, 31.905822], [1.583218, 4.326372, 39.682884], [4.328218, 3.908628, 24.661238], [4.328218, 3.908628, 32.4383], [4.328218, 3.908628, 40.215362], [4.328218, 3.908628, 0.266239], [0.368506, 0.07381, 26.339265], [0.368506, 0.07381, 34.116327], [0.368506, 0.07381, 41.893389], [2.376494, 2.81881, 26.339265], [2.376494, 2.81881, 34.116327], [2.376494, 2.81881, 41.893389], [1.161782, 1.581372, 28.549769], [1.161782, 1.581372, 36.326831], [1.161782, 1.581372, 44.103893], [3.906782, 1.163628, 28.017291], [3.906782, 1.163628, 35.794353], [3.906782, 1.163628, 43.571415], [1.583218, 4.326372, 28.549769], [1.583218, 4.326372, 36.326831], [1.583218, 4.326372, 44.103893], [4.328218, 3.908628, 28.017291], [4.328218, 3.908628, 35.794353], [4.328218, 3.908628, 43.571415], [5.121494, 5.41619, 22.450734], [5.121494, 5.41619, 30.227796], [5.121494, 5.41619, 38.004858], [5.121494, 5.41619, 45.78192], [3.113506, 2.67119, 30.227796], [3.113506, 2.67119, 38.004858], [3.113506, 2.67119, 45.78192], [0.0, 0.0, 24.394999], [0.0, 0.0, 32.172061], [0.0, 0.0, 39.949123], [2.745, 2.745, 24.394999], [2.745, 2.745, 32.172061], [2.745, 2.745, 39.949123], [2.745, 2.745, -0.0], [0.0, 0.0, 28.28353], [0.0, 0.0, 36.060592], [0.0, 0.0, 43.837654], [2.745, 2.745, 28.28353], [2.745, 2.745, 36.060592], [2.745, 2.745, 43.837654], [2.760424, 5.362081, 26.339265], [2.760424, 5.362081, 34.116327], [2.760424, 5.362081, 41.893389], [5.474576, 2.617081, 26.339265], [5.474576, 2.617081, 34.116327], [5.474576, 2.617081, 41.893389], [2.729576, 0.127919, 22.450734], [2.729576, 0.127919, 30.227796], [2.729576, 0.127919, 38.004858], [2.729576, 0.127919, 45.78192], [0.015424, 2.872919, 30.227796], [0.015424, 2.872919, 38.004858], [0.015424, 2.872919, 45.78192]]}, "structure_after_relaxing_A": {"symbols": ["O", "O", "O", "O", "O", "O", "O", "O", "O", "O", "O", "O", "O", "O", "O", "O", "O", "O", "O", "O", "O", "O", "O", "O", "O", "O", "O", "O", "O", "O", "O", "O", "O", "Ti", "Ti", "Ti", "Ti", "Ti", "Ti", "Ti", "Ti", "Ti", "Ti", "Ti", "Ba", "Ba", "Ba", "Ba", "Ba", "Ba", "Ba", "Ba", "Ba", "Ba", "Ba", "O", "O", "O", "O", "O", "O", "O", "O", "O", "O", "O", "O", "O", "O", "O", "O", "O", "O", "O", "O", "O", "O", "O", "O", "O", "O", "O", "O", "O", "O", "O", "O", "O", "O", "O", "O", "O", "O", "O", "Ta", "Ta", "Ta", "Ta", "Ta", "Ta", "Ta", "Ta", "Ta", "Ta", "Ta", "Ta", "Ta", "Na", "Na", "Na", "Na", "Na", "Na", "Na", "Na", "Na", "Na", "Na", "Na", "Na"], "cell": [[5.49, 0.0, 0.0], [0.0, 5.49, 0.0], [0.0, 0.0, 47.726185]], "positions": [[1.370243, 1.343682, -0.106371], [1.372457, 1.372545, 8.163905], [1.370118, 1.371899, 16.31395], [4.117457, 1.372455, 8.163901], [4.11979, 1.371633, 16.319796], [1.368305, 4.123527, -0.107939], [1.372543, 4.117545, 8.163905], [1.371512, 4.121361, 16.310928], [4.117543, 4.117455, 8.163901], [4.120138, 4.119872, 16.317869], [5.532299, -0.005917, 2.148152], [5.489967, 1e-06, 10.204879], [5.496638, -0.006122, 18.365672], [2.691205, 2.737508, 1.987164], [2.745033, 2.745001, 10.204879], [2.729727, 2.747571, 18.336881], [1.382218, 1.37555, 4.117168], [1.372457, 1.372545, 12.245853], [1.363331, 1.349981, 20.395038], [4.111251, 1.375797, 4.087616], [4.117457, 1.372455, 12.245856], [4.108933, 1.373825, 20.338036], [1.382266, 4.105162, 4.116956], [1.372543, 4.117545, 12.245853], [1.358524, 4.108911, 20.411416], [4.111194, 4.104956, 4.087437], [4.117543, 4.117455, 12.245856], [4.08801, 4.111081, 20.364377], [-0.003894, 5.48799, 6.185363], [3.3e-05, 5.489999, 14.28683], [2.75016, 2.742667, 6.117554], [2.744967, 2.744999, 14.28683], [2.812039, 2.671453, 22.413901], [-0.049418, -0.00108, -0.157854], [0.0, 0.0, 8.163903], [0.000322, 0.000368, 16.291368], [2.745, 2.745, 8.163903], [2.743248, 2.746046, 16.322651], [-0.001408, -0.003286, 4.028488], [0.0, 0.0, 12.245854], [0.021476, 0.02719, 20.343957], [2.734233, 2.741624, 4.174607], [2.745, 2.745, 12.245854], [2.779283, 2.764725, 20.379022], [2.741254, -0.00524, 2.073373], [2.744985, 6e-06, 10.204879], [2.747385, 0.003682, 18.361639], [-0.008122, 2.739887, 2.076373], [1.5e-05, 2.745006, 10.204879], [0.003112, 2.749752, 18.340308], [2.745071, 5.487974, 6.139313], [2.745015, 5.489994, 14.28683], [5.487786, 2.743086, 6.13944], [5.489985, 2.744994, 14.28683], [5.505951, 2.764255, 22.279414], [1.147512, 1.617374, 24.376318], [1.161782, 1.581372, 31.905822], [1.160415, 1.588386, 39.669215], [3.927571, 1.182761, 24.564896], [3.906782, 1.163628, 32.4383], [3.906985, 1.167924, 40.212077], [4.144695, 1.348883, 0.115834], [1.634917, 4.374608, 24.176544], [1.583218, 4.326372, 31.905822], [1.586239, 4.333578, 39.669858], [4.36267, 3.894033, 24.554518], [4.328218, 3.908628, 32.4383], [4.331047, 3.913504, 40.212271], [4.14444, 4.120079, 0.115087], [0.301157, -0.018701, 26.351767], [0.368506, 0.07381, 34.116327], [0.378021, 0.095718, 41.871144], [2.473797, 2.876166, 26.349781], [2.376494, 2.81881, 34.116327], [2.373218, 2.838197, 41.871911], [1.163948, 1.579779, 28.503456], [1.161782, 1.581372, 36.326831], [1.127333, 1.634316, 44.050911], [3.892619, 1.134456, 28.028299], [3.906782, 1.163628, 35.794353], [3.90318, 1.17772, 43.566415], [1.602124, 4.327242, 28.564696], [1.583218, 4.326372, 36.326831], [1.621436, 4.37996, 44.047077], [4.371898, 3.864393, 28.096047], [4.328218, 3.908628, 35.794353], [4.337845, 3.923396, 43.566689], [5.35092, 5.51533, 22.422791], [5.129172, 5.43035, 30.237689], [5.121494, 5.41619, 38.004858], [5.213658, 5.463115, 45.751179], [3.108668, 2.647189, 30.238802], [3.113506, 2.67119, 38.004858], [3.032071, 2.716038, 45.750443], [0.027575, -0.009072, 24.378749], [0.0, 0.0, 32.172061], [0.002468, -0.008055, 39.931266], [2.747113, 2.74268, 24.394613], [2.745, 2.745, 32.172061], [2.743691, 2.736792, 39.935384], [2.738329, 2.742781, -0.035433], [-0.013303, 0.013666, 28.287854], [0.0, 0.0, 36.060592], [0.022111, -0.038218, 43.792224], [2.756797, 2.772257, 28.298219], [2.745, 2.745, 36.060592], [2.722121, 2.706757, 43.803298], [2.729117, 5.406495, 26.319505], [2.760424, 5.362081, 34.116327], [2.773214, 5.337591, 41.883685], [5.511496, 2.662622, 26.367978], [5.474576, 2.617081, 34.116327], [5.463747, 2.593058, 41.882901], [2.782282, 0.026453, 22.142205], [2.729974, 0.142468, 30.231462], [2.729576, 0.127919, 38.004858], [2.748416, 0.027037, 45.828607], [0.018558, 2.8756, 30.218285], [0.015424, 2.872919, 38.004858], [-0.029137, 2.771199, 45.829323]]}}, "run_times": ["r²SCAN relaxation of a strained layer in the DFT code, 4 runs (20 atoms): 32 to 94 s each on 16 vCPUs (Intel Xeon).", "r²SCAN bands and permittivity of a strained layer in the DFT code, 2 runs (20 atoms): 55 to 83 s each on 16 vCPUs (AMD EPYC, Intel Xeon).", "r²SCAN, HSE06, dielectric-dependent hybrid and spin–orbit levels of a strained layer in the DFT code, 2 runs (20 atoms): 72 to 99 s each on 16 vCPUs (AMD EPYC, Intel Xeon).", "r²SCAN relaxation of the superlattice (120 atoms): 701 s on 16 vCPUs (Intel Xeon)."]}